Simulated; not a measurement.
{"formula": "K3CeV2O8", "space_group": "P-3m1", "property": "relaxed structure and formation energy", "method": {"name": "r²SCAN+U (U = 1 eV on Ce and 1 eV on V)", "program": "dft", "known_error": "On oxides and halides of Ce and uranium in our tests, it missed measured formation enthalpies by 0.04 eV per atom on average."}, "notes": ["A learned potential took the relaxation's first steps, and DFT finished it. No distortion of lower symmetry was looked for, except any that an order of spins or orbitals brings, so the crystal may be unstable against one.", "The hull is built from a list of measured and predicted phases of these elements, in the same method. Most of those were relaxed by a learned potential and then loosely by DFT, which in a few left the potential's cell as it was.", "The energies of the metals with a U, and of O₂, F₂ and Cl₂, each have a shift that is fitted to measured formation enthalpies.", "A label such as K1 counts that element's sites, in the structure's order.", "The formation energy is relative to bcc K, Ce's fitted energy, V's fitted energy and O₂'s fitted energy.", "The electrons with a U may settle in several states, and this is the lowest that a search found in this cell. The moment on Ce is the spin alone, without the orbital moment, which opposes the spin and is usually larger.", "In our tests on UO₂, CeO₂ and CeF₃, the gap in r²SCAN+U was about 1 to 3 eV too narrow (against the measured gaps in Chen and Kaltsoyannis, J. Phys. Chem. C 126, 11426, 2022; Lukens et al., Chemical Science, 2023; and Itoh et al., Journal of Luminescence, 2009).", "r²SCAN+U can choose the wrong magnetic order, or give one to a crystal that really has none."], "caution": "Some of these results are doubtful; see the notes after them.", "structure": {"cell": {"a": 6.046, "c": 7.626}, "sites": [["K", "1a", 0, 0, 0], ["K", "2d", "1/3", "2/3", 0.3175], ["Ce", "1b", 0, 0, 0.5], ["V", "2d", "1/3", "2/3", 0.7699], ["O", "2d", "1/3", "2/3", 0.9857], ["O", "6i", 0.1784, 0.8216, 0.6886]], "relaxed_in": "r²SCAN+U (U = 1 eV on Ce and 1 eV on V)", "before_relaxation": {"source": "a calculated one from the Alexandria database", "space_group": "P-3m1", "cell": {"a": 6.104, "c": 7.76}, "sites": [["K", "1a", 0, 0, 0], ["K", "2d", "1/3", "2/3", 0.3095], ["Ce", "1b", 0, 0, 0.5], ["V", "2d", "1/3", "2/3", 0.7624], ["O", "2d", "1/3", "2/3", 0.979], ["O", "6i", 0.176, 0.824, 0.6807]]}}, "values": {"formation_energy_eV_per_atom": -2.701, "energy_above_hull_meV_per_atom": 37, "band_gap_eV": 0.89, "gap_is_direct": true, "least_direct_gap_eV": 0.89, "density_g_per_cm3": 3.35, "volume_Å3_per_atom": 17.25, "magnetic_order": "ferromagnetic", "kind_of_order_is_decided_in_this_method": false, "net_moment_μB_per_formula_unit": 1.0, "dimensions_of_bonding": 3, "is_polar": false, "nearest_neighbours_Å": {"V–O": 1.65, "Ce–O": 2.36, "K–O": 2.53}, "neighbours": {"K1": "12 O (6 at 3.02 and 6 at 3.49 Å)", "K2": "10 O (1 at 2.53, 6 at 3.03 and 3 at 3.26 Å)", "Ce": "6 O at 2.36 Å [CeO₆ octahedron, angles 87 to 93°]", "V": "4 O (1 at 1.65 and 3 at 1.74 Å) [VO₄ tetrahedron]", "O1": "1 V at 1.65 Å and 4 K (1 at 2.53 and 3 at 3.49 Å)", "O2": "1 V at 1.74 Å, 1 Ce at 2.36 Å and 4 K (1 at 3.02, 2 at 3.03 and 1 at 3.26 Å)"}, "shortest_distances_of_other_pairs_Å": {"K–V": 3.45, "K–Ce": 3.76}, "lowest_mixture_of_other_formulas": [{"formula": "K4V2O7", "space_group": "C2/m", "share_of_atoms": 0.696, "formation_energy_eV_per_atom": -2.389, "structure_is_from": "the Materials Project"}, {"formula": "CeO2", "space_group": "Fm-3m", "share_of_atoms": 0.107, "formation_energy_eV_per_atom": -3.768, "structure_is_from": "the Materials Project"}, {"formula": "CeVO4", "space_group": "I4_1/amd", "share_of_atoms": 0.107, "formation_energy_eV_per_atom": -3.202}, {"formula": "CeVO3", "space_group": "P2_1/c", "share_of_atoms": 0.089, "formation_energy_eV_per_atom": -3.247, "structure_is_from": "the Materials Project"}], "energy_above_that_mixture_meV_per_atom": -1}, "notes_on_the_results": {"notes": ["The lowest orders that were compared lie within 1 meV per magnetic atom of each other, so in this method the crystal would order only below about 10 K, if at all, unless other pairs of spins couple more strongly.", "Through its 6 O, Ce shares corners with 6 V. Through its 4 O, V shares corners with 3 Ce. That count leaves out K.", "The crystal lies 37 meV per atom above another structure of this formula, one built by analogy with a form of K₃NdV₂O₈, in space group P2_1/m. That structure has a formation energy of −2.739 eV per atom and 16.0 Å³ per atom, and is listed with 28 atoms in its primitive cell. On its own mesh of k-points, that structure's gap is 1.4 eV in r²SCAN+U (a full calculation may find another magnetic order, and a gap that differs by about 1 eV).", "The relaxed crystal is itself among the listed phases, one built by analogy with a form of K₃YV₂O₈.", "The magnetic order is undecided, since the lowest states are too close to rank with confidence.", "Occupations of the f and d shells' natural orbitals, out of 1 for each spin, with U = 1 eV on Ce and 1 eV on V: Ce, majority 1.00, 0.03 × 3, 0.01 × 3 and minority 0.03 × 3, 0.01 × 3, 0.00; V, 0.37, 0.35 × 2, 0.29 × 2 in both spins.", "The band gap is direct, at Γ. Both edges of the gap belong to the majority spin. The valence bands are as high at K, to within 0.01 eV."]}, "run_times": {"relaxation_and_ground_state": ["The learned potential PET-OMat, first guess at the structure, which DFT may not use (14 atoms): 5 s on 4 vCPUs (AMD EPYC).", "r²SCAN+U single point, 8 runs (14 atoms): from 12 s (18 k-points, spin-polarised, light settings) to 35 s (144 k-points, spin-polarised) on 4 vCPUs (Intel Xeon), summing to 3.4 min.", "r²SCAN+U single point, 4 runs (28 atoms, spin-polarised): from 14 s (50 k-points, light settings) to 37 s (72 k-points, light settings) on 16 vCPUs (Intel Xeon), summing to 1.8 min.", "r²SCAN+U search for the lowest filling of the orbitals, 2 runs (14 atoms, 18 k-points, spin-polarised, light settings): 10 to 15 s each on 4 vCPUs (Intel Xeon).", "r²SCAN+U relaxation (14 atoms, 100 k-points, spin-polarised, 7 steps): 45 s on 16 vCPUs (Intel Xeon).", "r²SCAN+U single point with band energies (14 atoms, 144 k-points, bands at 85 k-points, spin-polarised): 22 s on 16 vCPUs (Intel Xeon).", "r²SCAN+U single point with band energies (14 atoms, 144 k-points, bands at 8 k-points, spin-polarised): 32 s on 4 vCPUs (Intel Xeon).", "Together these used 64 vCPU-minutes."]}}